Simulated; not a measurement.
{"material": "amorphous Zr₇₀Y₂₂La₈ oxide", "family": "amorphous high-κ oxides", "design": {"base": "Zr", "second": "Y", "second_percent": 22, "third": "La", "third_percent": 8, "fourth": null, "fourth_percent": 0, "nitrogen": 0}, "nominal_atomic_percent": {"La": 2.81, "O": 64.91, "Y": 7.72, "Zr": 24.56}, "method": "One cell of this glass, which learned potentials quenched from the melt and DFT then relaxed. One cell's values scatter about the glass's. Springs kept the hot anions from pairing. So fast a quench leaves more disorder than a real glass has, and the composition may really crystallise or unmix. VASP then calculated the cells in r²SCAN+rVV10 at one k-point, without spin. A cell counts as relaxed if no force is over 0.15 eV/Å. A learned potential proposes how the ions follow a strain or a field, and directions in which it slides are pinned. That can leave one cell's modulus a fifth too high. The moduli are Voigt's averages, an upper bound. Neighbours are counted within 1.32 times the cation's usual distance to its three nearest anions, and their means are over the cations. The mean bond length averages each kind of bond's median. The formation energy is from the elements' crystals and molecules, whose runs had their own cutoff and k-meshes, with no correction. The electrons' responses are plain r²SCAN's. The spectrum is of independent electrons on a finer mesh, with the empty bands raised by HSE06's shift. Tauc's line is fitted where α is 30,000 to 200,000 per cm, and no gap is given where it ends well below the cells' lowest transitions. The index is at 633 nm, from ε∞ in a finite field, with that spectrum's dispersion.", "check_against_measurements": {"summary": "Against measurements on dense films and bulk glasses of oxides and oxynitrides, this method's mean error, and its root-mean-square error in a change, were: density 1% low and 5% (45 cases); Young's modulus 18% low and 21% (29 cases); index 1% high and 3% (34 cases); dielectric constant κ 3% low and 37% (76 cases); Tauc gap 13% low and 23% (31 cases, and 1 with no value). Over amorphous materials of all sorts, they were 1% high and 2% for 50 bond lengths, and 1% high and 13% for 53 coordination numbers. No formation energy or thermal conductivity was compared.", "properties": {"density": {"bar": "met", "least_change_taken_as_resolved": "12%"}, "Young's modulus": {"bar": "missed, with an error in a change of 21% (23% among films), against a bar of 11% and 64% for predicting no change", "least_change_taken_as_resolved": "26%"}, "refractive index": {"bar": "missed, with an error in a change of 4.1% among films, against a bar of 3.5% and 19% for predicting no change", "least_change_taken_as_resolved": "7%"}, "dielectric constant κ": {"bar": "missed, with an error in a change of 37% (45% among films), against a bar of 15% and 90% for predicting no change", "least_change_taken_as_resolved": "57%"}, "Tauc gap": {"bar": "missed, with an error in a change of 23%, against a bar of 9% and 39% for predicting no change", "least_change_taken_as_resolved": "26%"}, "mean bond length": {"bar": "missed, with an error in a change of 2.7% among films, against a bar of 2% and 22% for predicting no change", "least_change_taken_as_resolved": "4%"}, "mean coordination number": {"bar": "missed, with an error in a change of 13% (15% among films), against a bar of 10% and 69% for predicting no change", "least_change_taken_as_resolved": "17%"}}}, "known_limit": "In the comparison with measurements, five of nine films with much La or Zr had a calculated κ of 1.6 to 1.8 times the measured one, though two of LaLuO₃ had a third too little. So a rise in κ that comes from adding either may not be real.", "atoms_in_the_cell": {"La": 3, "O": 66, "Y": 9, "Zr": 24}, "density_g_per_cm3": 5.431, "youngs_modulus_gpa": 124.377, "mean_coordination": 6.472, "mean_bond_length_angstrom": 2.221, "formation_energy_ev_per_atom": -3.704, "static_dielectric_constant": 21.921, "refractive_index": 2.11, "tauc_gap_ev": 5.182, "bulk_modulus_gpa": 101.161, "shear_modulus_gpa": 48.019, "electronic_dielectric_constant": 4.306, "hse06_gap_between_levels_at_gamma_ev": 4.856, "failures": [], "structure_from_the_learned_potential": {"cubic_cell_side_angstrom": 11.106, "positions_angstrom": {"La": [[10.832, 8.429, 8.44], [0.624, 0.342, 2.766], [7.44, 9.772, 8.954]], "O": [[7.24, 11.054, 3.369], [8.449, 1.83, 8.232], [8.127, 3.981, 0.907], [8.515, 4.447, 3.663], [5.52, 8.757, 3.906], [2.336, 9.726, 4.017], [4.241, 0.44, 8.841], [2.588, 1.03, 6.378], [10.018, 4.516, 7.498], [11.085, 1.994, 8.181], [10.92, 4.655, 2.477], [10.988, 7.411, 4.21], [7.776, 6.909, 3.025], [2.337, 8.044, 9.177], [9.422, 2.021, 10.685], [5.69, 2.794, 8.797], [3.764, 3.696, 3.607], [4.752, 2.805, 6.263], [6.564, 6.317, 0.474], [0.499, 1.793, 0.961], [5.168, 8.762, 9.074], [7.591, 3.647, 6.206], [9.921, 6.749, 1.475], [1.928, 3.934, 8.363], [8.062, 0.955, 5.644], [4.484, 6.025, 9.011], [6.122, 6.06, 6.613], [0.726, 6.302, 7.574], [10.569, 4.591, 10.718], [2.583, 6.166, 4.217], [7.924, 9.014, 4.6], [0.191, 7.55, 10.652], [4.03, 7.8, 1.028], [9.339, 9.983, 7.16], [4.981, 0.535, 4.642], [10.239, 2.476, 5.648], [2.04, 4.324, 1.613], [9.86, 9.686, 2.606], [3.214, 10.106, 10.76], [8.677, 6.504, 5.594], [5.403, 6.067, 3.917], [5.538, 2.057, 0.877], [2.355, 3.796, 5.726], [1.29, 10.505, 8.401], [0.712, 8.63, 6.29], [9.614, 1.87, 2.876], [3.232, 6.443, 6.768], [6.32, 8.603, 6.507], [6.602, 2.726, 3.395], [0.197, 5.009, 5.064], [8.057, 4.392, 9.241], [4.739, 4.58, 1.006], [8.558, 7.018, 8.64], [3.519, 9.159, 6.781], [3.26, 2.052, 10.634], [1.582, 7.416, 1.842], [0.832, 9.998, 0.706], [0.045, 11.044, 5.307], [6.65, 0.383, 10.18], [5.525, 10.479, 1.397], [2.424, 6.01, 10.738], [3.589, 1.33, 2.538], [9.946, 10.03, 10.05], [8.182, 8.588, 0.301], [1.496, 2.244, 3.88], [6.357, 0.069, 7.196]], "Y": [[9.99, 9.209, 4.902], [7.186, 9.143, 2.277], [3.581, 7.914, 3.207], [7.138, 2.549, 10.452], [3.551, 2.377, 8.248], [6.616, 4.835, 2.38], [0.315, 0.503, 10.233], [4.359, 4.923, 5.454], [8.515, 6.143, 10.769]], "Zr": [[1.92, 10.258, 5.864], [2.167, 8.407, 0.148], [2.372, 5.884, 8.687], [9.776, 0.851, 6.859], [5.709, 0.979, 2.705], [1.227, 6.751, 5.652], [6.518, 10.396, 5.324], [6.81, 7.261, 4.883], [9.834, 3.378, 9.177], [9.985, 3.048, 1.326], [8.42, 2.595, 4.379], [3.51, 2.975, 1.276], [6.632, 2.103, 7.165], [9.634, 6.084, 3.502], [10.114, 8.849, 0.787], [1.651, 4.238, 3.652], [0.524, 3.584, 6.621], [4.876, 7.587, 7.511], [4.756, 0.396, 10.878], [3.21, 9.896, 8.679], [8.157, 5.466, 7.273], [3.442, 1.949, 4.74], [4.689, 6.248, 11.03], [0.7, 5.83, 0.881]]}}, "structure_relaxed_by_dft": {"cubic_cell_side_angstrom": 11.091, "positions_angstrom": {"La": [[10.819, 8.421, 8.424], [0.644, 0.361, 2.776], [7.474, 9.712, 8.958]], "O": [[7.219, 11.074, 3.392], [8.434, 1.847, 8.237], [8.134, 3.945, 0.894], [8.51, 4.41, 3.638], [5.502, 8.749, 3.921], [2.316, 9.801, 4.045], [4.252, 0.438, 8.819], [2.515, 1.116, 6.393], [10.036, 4.468, 7.437], [11.076, 1.954, 8.138], [10.92, 4.661, 2.473], [10.973, 7.39, 4.207], [7.769, 6.92, 3.019], [2.343, 8.03, 9.162], [9.489, 2.015, 10.66], [5.691, 2.784, 8.815], [3.76, 3.693, 3.578], [4.749, 2.792, 6.266], [6.564, 6.287, 0.47], [0.561, 1.819, 0.971], [5.168, 8.716, 9.088], [7.572, 3.639, 6.19], [9.895, 6.736, 1.464], [1.886, 3.918, 8.341], [7.999, 0.955, 5.664], [4.464, 5.979, 9.001], [6.124, 6.04, 6.626], [0.704, 6.319, 7.586], [10.584, 4.595, 10.698], [2.602, 6.194, 4.219], [7.904, 9.021, 4.613], [0.191, 7.542, 10.634], [4.019, 7.801, 1.046], [9.318, 9.961, 7.149], [4.939, 0.532, 4.658], [10.178, 2.443, 5.611], [2.033, 4.326, 1.582], [9.808, 9.668, 2.595], [3.219, 10.094, 10.753], [8.674, 6.478, 5.567], [5.432, 6.034, 3.915], [5.501, 2.037, 0.872], [2.393, 3.831, 5.708], [1.326, 10.502, 8.342], [0.711, 8.624, 6.271], [9.605, 1.849, 2.844], [3.212, 6.429, 6.772], [6.3, 8.577, 6.512], [6.56, 2.717, 3.366], [0.216, 4.987, 5.054], [8.095, 4.395, 9.216], [4.718, 4.556, 0.98], [8.579, 7.027, 8.614], [3.521, 9.167, 6.765], [3.212, 2.024, 10.595], [1.556, 7.439, 1.853], [0.842, 9.995, 0.716], [0.019, 11.039, 5.309], [6.676, 0.358, 10.187], [5.526, 10.45, 1.405], [2.429, 6.021, 10.737], [3.521, 1.309, 2.539], [9.96, 10.036, 10.042], [8.172, 8.582, 0.281], [1.454, 2.3, 3.918], [6.337, 0.055, 7.221]], "Y": [[9.969, 9.194, 4.89], [7.204, 9.144, 2.284], [3.546, 7.979, 3.212], [7.174, 2.516, 10.428], [3.535, 2.379, 8.259], [6.602, 4.818, 2.359], [0.352, 0.531, 10.22], [4.385, 4.908, 5.449], [8.517, 6.138, 10.738]], "Zr": [[1.884, 10.293, 5.915], [2.166, 8.403, 0.152], [2.346, 5.864, 8.68], [9.724, 0.85, 6.852], [5.657, 0.961, 2.709], [1.223, 6.734, 5.662], [6.464, 10.37, 5.341], [6.8, 7.251, 4.884], [9.872, 3.379, 9.148], [10.006, 3.057, 1.325], [8.376, 2.549, 4.336], [3.472, 2.953, 1.256], [6.606, 2.089, 7.155], [9.609, 6.069, 3.504], [10.106, 8.845, 0.784], [1.674, 4.285, 3.633], [0.544, 3.495, 6.546], [4.864, 7.546, 7.52], [4.769, 0.387, 10.853], [3.235, 9.868, 8.671], [8.168, 5.426, 7.249], [3.422, 1.969, 4.738], [4.678, 6.243, 11.02], [0.699, 5.833, 0.877]]}}, "run_times": ["melt and quench on the learned potential PET-MAD-S 1.6 (with VASP's single points, to correct its pressure), 6 runs (97 to 102 atoms): 8,695 to 11,865 s each on 4 vCPUs (AMD EPYC).", "r²SCAN+rVV10 relaxation in VASP, 6 runs (97 to 102 atoms): 365 to 1,130 s each on 16 vCPUs (AMD EPYC, Intel Xeon).", "r²SCAN response to a field in VASP, 4 runs (97 to 102 atoms): 2,381 to 4,067 s each on 16 vCPUs (AMD EPYC).", "r²SCAN+rVV10 force constants in VASP, 4 runs (97 to 102 atoms): 659 to 855 s each on 16 vCPUs (AMD EPYC, Intel Xeon).", "r²SCAN+rVV10 elastic constants in VASP, 6 runs (97 to 102 atoms): 1,037 to 2,238 s each on 16 vCPUs (AMD EPYC, Intel Xeon).", "HSE06 levels in VASP, 4 runs (97 to 102 atoms): 255 to 576 s each on 16 vCPUs (AMD EPYC, Intel Xeon).", "r²SCAN optical spectrum in VASP, 4 runs (97 to 102 atoms): 814 to 1,488 s each on 16 vCPUs (AMD EPYC, Intel Xeon)."]}